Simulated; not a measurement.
{"formula": "Cd3P2", "space_group": "P4_2/nmc", "property": "relaxed structure and ground state", "method": {"name": "BEEF-vdW", "program": "VASP 6.6.1", "in_general": "The crystal is relaxed with density functional theory in VASP, a plane-wave PAW code, using BEEF-vdW, a nonlocal van der Waals functional that was trained on molecules, solids and surfaces, with spin. DFT starts from a learned potential's guess (PET-MAD or PET-OMat) where that lies near the starting structure, and from the starting structure too where the guess goes far. A few collinear magnetic orders are tried wherever a moment survives, and the relaxation keeps the starting symmetry unless such an order lowers it. All this is at 0 K, for perfectly ordered crystals, without zero-point energy, spin–orbit coupling or a Hubbard U. VASP gives the energies, forces and stresses, and our own optimiser moves the atoms and the cell, with the stress corrected for the finite cutoff.", "caveats": ["This is the tetragonal Cd₃P₂, of the Zn₃P₂ type. It has also been described as cubic."]}, "values": {"volume_Å3_per_atom": 24.96, "density_g_per_cm3": 5.31, "formation_energy_eV_per_atom": -0.064, "band_gap_eV": 0.0, "magnetic_order": "none"}, "structure": {"origin_choice": 2, "cell": {"a": 8.922, "c": 12.542}, "sites": [["Cd", "8g", 0.25, 0.0423, 0.1344], ["Cd", "8g", 0.25, 0.5072, 0.4024], ["Cd", "8g", 0.25, 0.5366, 0.8503], ["P", "4c", 0.75, 0.25, 0.0086], ["P", "4d", 0.25, 0.25, 0.4917], ["P", "8f", 0.0077, 0.9923, 0.25]], "relaxed_in": "BEEF-vdW", "starting_structure": "a calculated one from the Materials Project", "before_relaxation": {"space_group": "P4_2/nmc", "origin_choice": 2, "cell": {"a": 8.803, "c": 12.35}, "sites": [["Cd", "8g", 0.25, 0.0389, 0.1323], ["Cd", "8g", 0.25, 0.5069, 0.4002], ["Cd", "8g", 0.25, 0.5353, 0.8505], ["P", "4c", 0.75, 0.25, 0.0078], ["P", "4d", 0.25, 0.25, 0.4909], ["P", "8f", 0.0075, 0.9925, 0.25]]}}, "notes_on_the_results": {"notes": ["Relaxed Cd₃P₂: space group P4_2/nmc, 40 atoms in the primitive cell, 24.96 Å³ per atom, 5.31 g/cm³", "Neighbours: Cd1 has 4 P (1 at 2.58, 2 at 2.64 and 1 at 3.17 Å) [CdP₄ tetrahedron, uneven bonds, angles 100 to 120°]. Cd2 has 4 P (1 at 2.54, 1 at 2.55 and 2 at 2.89 Å, the nearest two 122° apart) [CdP₄ tetrahedron, uneven bonds, angles 97 to 122°]. Cd3 has 4 P (1 at 2.60, 2 at 2.65 and 1 at 3.11 Å) [CdP₄ tetrahedron, uneven bonds, angles 98 to 120°]. P1 has 6 Cd (2 at 2.54, 2 at 2.60 and 2 at 3.17 Å). P2 has 6 Cd (2 at 2.55, 2 at 2.58 and 2 at 3.11 Å). P3 has 6 Cd (2 at 2.64, 2 at 2.65 and 2 at 2.89 Å). The shortest Cd–Cd distance is 3.39 Å.", "Formation energy: −0.064 eV per atom, from hcp Cd (space group P6_3/mmc) and black P (space group Cmce; measured enthalpies usually start from red P or else from white P, which lies higher).", "Magnetism: no moments. No lower state came from starting with parallel spins.", "Band gap (BEEF-vdW): none, or under 0.05 eV, as the valence and conduction bands touch or nearly do. The density of states at the Fermi level, averaged over about 0.1 eV, is under 0.02 per eV per atom."]}, "run_times": {"this_calculation": ["The learned potential PET-MAD, first guess at the structure, which DFT may not use (40 atoms): 13 s on 4 vCPUs (AMD EPYC).", "VASP, BEEF-vdW single point, 4 runs (40 atoms): from 2.2 min (4 k-points, spin-polarised, light settings) to 12 min (36 k-points, spin-polarised, light settings) on 32 vCPUs, summing to 33 min.", "The learned potential PET-OMat, finite-difference Hessian to precondition DFT's relaxation (40 atoms): 10 s on 4 vCPUs (Intel Xeon).", "VASP, BEEF-vdW relaxation (40 atoms, 36 k-points, 3 steps): 20 min on 32 vCPUs (AMD EPYC).", "VASP, BEEF-vdW single point with band energies (40 atoms, 64 k-points, bands at 96 k-points): 53 min on 32 vCPUs (AMD EPYC).", "Together these used 57 vCPU-hours."]}}